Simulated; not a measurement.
{"formula": "Ba2Sr2Fe4O11", "space_group": "Cmmm", "property": "magnetic ground state among collinear orders", "method": {"name": "r²SCAN+U (U = 2.5 eV on Fe)", "program": "dft", "known_error": "On oxides and halides with a U in our tests, it told rightly whether a magnet has a net moment or is an antiferromagnet in 158 of 184, missed measured ordered moments by 0.3 μB on average, and gave an order to 10 of 11 that really have none. Its competing phases and elements may have used any of our builds. Put on one zero, their energies agreed within 0.13 meV per atom in nine of ten, but about one magnetic run in fifty ended in another state."}, "notes": ["The moments are spins alone, and a site's is that within a sphere whose radius is about 0.4 of its atom's shortest bond.", "A label such as Fe1 counts that element's sites, in the structure's order."], "caution": "Some of these results are doubtful; see the notes after them.", "structure": {"cell": {"a": 7.928, "b": 15.663, "c": 3.902}, "sites": [["Ba", "4e", 0.25, 0.25, 0], ["Sr", "4g", 0.2653, 0, 0], ["Fe", "4j", 0, 0.1295, 0.5], ["Fe", "4j", 0, 0.3776, 0.5], ["O", "2c", 0.5, 0, 0.5], ["O", "4i", 0, 0.1066, 0], ["O", "4i", 0, 0.3788, 0], ["O", "4j", 0, 0.2522, 0.5], ["O", "8q", 0.236, 0.1142, 0.5]], "relaxed_in": "r²SCAN+U (U = 2.5 eV on Fe)", "starting_structure": "a guess, made by putting other elements into another crystal's structure, and relaxing or resizing it with learned potentials"}, "values": {"magnetic_order": "antiferromagnetic", "kind_of_order_is_decided_in_this_method": true, "net_moment_μB_per_formula_unit": 0.0, "site_moments_μB": {"Fe1": [3.55, -3.55], "Fe2": [3.72, -3.72], "O1": [0.07, -0.07], "O2": [0.08, -0.08], "O3": [0.13, -0.13], "O4": [0.08, -0.08], "O5": [0.12, -0.12]}, "list_of_orders": [{"order": "the ground state's order (spins opposed in none of the Fe2–Fe2 pairs at 3.81 Å, none of the Fe1–Fe1 pairs at 3.91 Å, all of the Fe1–Fe2 pairs at 3.91 Å and none at 3.96 Å)", "energy_meV_per_magnetic_atom": -54}, {"order": "spins opposed in none of the Fe2–Fe2 pairs at 3.81 Å, none of the Fe1–Fe1 pairs at 3.91 Å, all of the Fe1–Fe2 pairs at 3.91 Å and half at 3.96 Å", "energy_meV_per_magnetic_atom": -47}, {"order": "spins opposed in all of the Fe2–Fe2 pairs at 3.81 Å, none of the Fe1–Fe1 pairs at 3.91 Å, all of the Fe1–Fe2 pairs at 3.91 Å and none at 3.96 Å", "energy_meV_per_magnetic_atom": -19.8}, {"order": "parallel spins", "energy_meV_per_magnetic_atom": 0}, {"order": "spins opposed in all of the Fe2–Fe2 pairs at 3.81 Å, all of the Fe1–Fe1 pairs at 3.91 Å, all of the Fe1–Fe2 pairs at 3.91 Å and all at 3.96 Å", "energy_meV_per_magnetic_atom": 86}]}, "ground_state": {"method": "r²SCAN+U", "program": "dft", "energy_above_hull_meV_per_atom": 12}, "notes_on_the_results": {"notes": ["By their coarse meshes of k-points, the list's energies can be several meV off.", "Spins are parallel out to 3.83 Å, and opposed in all of the Fe1–Fe2 pairs at 3.89 Å and in none of the Fe1–Fe1 pairs at 3.90 Å. The spins form (010) layers 3.9 Å apart, two up and two down. The pairs that O bridges at over 140° are Fe–O–Fe at 3.83 to 3.97 Å (159 to 180°), all parallel; and Fe–O–Fe at 3.89 Å (180°), all opposed.", "This is the lowest state found from 27 collinear starts. The list's distances and energies, per Fe, are from rougher runs with fewer k-points, on the structure relaxed from parallel spins. With the two compared states relaxed and with the full k-points, this state lies 55 meV per Fe below parallel spins. The list leaves out further states, from −17.3 up.", "The electrons with a U may settle in several states, and this is the lowest that a search found in this cell.", "The crystal comes out as a metal with its U, which suits insulators: a U favours moments, and an order of charges or orbitals that would open a gap can be missed."]}}